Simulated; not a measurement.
{"formula": "Ba3Si4As6", "space_group": "P2_1/m", "property": "spin–orbit splittings at the band edges", "method": {"name": "r²SCAN with spin–orbit coupling", "program": "dft", "known_error": "In our tests on 11 semiconductors with no atom heavier than tellurium, r²SCAN's split-off energies were typically 5% under the measured ones (in Carrier and Wei, arXiv:cond-mat/0403409), while its gaps are usually too narrow, and its spin splittings have had only one test against measurement (Sakano et al., arXiv:1205.3005)."}, "notes": ["The bands, and so the gap, were made self-consistent with spin–orbit coupling, with no atom moved.", "The crystal has an inversion, which with time reversal keeps every level twofold, so no band's spins are split.", "Coordinates of k are in the reciprocal axes of the conventional cell."], "caution": "The crystal's structure or ground state is in some doubt; see the notes after the results.", "structure": {"cell": {"a": 7.801, "b": 7.439, "c": 11.857, "beta": 99.47}, "sites": [["Ba", "2e", 0.0029, 0.25, 0.0123], ["Ba", "2e", 0.4128, 0.25, 0.6491], ["Ba", "2e", 0.908, 0.25, 0.6371], ["Si", "2e", 0.3219, 0.25, 0.2979], ["Si", "2e", 0.8273, 0.25, 0.2984], ["Si", "4f", 0.4779, 0.5802, 0.9128], ["As", "2e", 0.1055, 0.25, 0.4185], ["As", "2e", 0.6035, 0.25, 0.4173], ["As", "4f", 0.2006, 0.0056, 0.8193], ["As", "4f", 0.2909, 0.5054, 0.1803]], "relaxed_in": "r²SCAN+rVV10", "starting_structure": "a guess, made by putting other elements into another crystal's structure, and relaxing or resizing it with learned potentials"}, "values": {"r²SCAN_gap_without_the_coupling_eV": 0.61, "r²SCAN_gap_with_the_coupling_eV": 0.6, "valence_top_at": "zone-boundary point k = (0, 0, 0.5)", "conduction_bottom_at": "zone-boundary point k = (0, 0, 0.5)", "valence_spin_splitting_meV": 0, "valence_spin_splitting_coefficient_α_eV_Å": 0, "conduction_spin_splitting_meV": 0, "conduction_spin_splitting_coefficient_α_eV_Å": 0}, "ground_state": {"method": "r²SCAN+rVV10", "program": "dft", "energy_above_hull_meV_per_atom": 0, "magnetic_order": "none"}, "notes_on_the_results": {"notes": ["Without the coupling, neither edge is a threefold level that lies clear of the other bands, so no split-off energy is given.", "The remaining notes are on the crystal's structure and ground state.", "At its size, the gap in r²SCAN+rVV10 is typically 20 to 40% too narrow, by our tests, and can be under half the real one."]}, "run_times": {"this_property": ["r²SCAN single point (26 atoms, 18 k-points): 26 s on 4 vCPUs (Intel Xeon).", "r²SCAN single point (26 atoms, 60 k-points): 33 s on 16 vCPUs (Intel Xeon).", "r²SCAN single point with band energies, 3 runs (26 atoms, 36 k-points): from 11 s (bands at 18 k-points) to 56 s (bands at 91 k-points) on 16 vCPUs, summing to 83 s.", "r²SCAN+SOC single point with band energies (26 atoms, 24 k-points, with a search for the band edges over many further k-points): 1.9 min on 16 vCPUs (Intel Xeon).", "Together these used 64 vCPU-minutes."]}}